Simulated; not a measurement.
{"formula": "Ir", "space_group": "P6_3/mmc", "property": "electric field gradients and quadrupole couplings", "method": {"name": "r²SCAN", "program": "dft", "known_error": "These runs use's own PAW data, which differ from the ground state's."}, "notes": ["The gradients are for atoms at rest. Vzz is the tensor's principal value of largest size. A coupling is the size of eQVzz/h, for the isotope's tabulated quadrupole moment Q (Stone, IAEA, INDC(NDS)-0833, 2021).", "Spin–orbit coupling is left out, which can move the gradients at and beside Ir. In our tests it moved some heavy elements' by next to nothing, and Bi's in Bi₂Se₃ by over half."], "caution": "The crystal's structure or ground state is in some doubt; see the notes after the results.", "structure": {"cell": {"a": 2.728, "c": 4.427}, "sites": [["Ir", "2c", "1/3", "2/3", 0.25]], "relaxed_in": "r²SCAN", "starting_structure": "a calculated one from the Alexandria database"}, "values": {"sites": {"Ir": {"Vzz_1e21_V_per_m2": 1.44, "asymmetry": 0.0, "Vzz_axis": "along c", "isotope": "191Ir", "quadrupole_coupling_size_MHz": 28.4, "highest_NQR_line_MHz": 14.2}}}, "ground_state": {"method": "r²SCAN", "program": "dft", "energy_above_hull_meV_per_atom": 90, "magnetic_order": "none"}, "notes_on_the_results": {"notes": ["By Löwdin's projections in the DFT code, Ir's d orbitals hold 7.86 electrons, and dxy + dx²−y² − (dxz + dyz)/2 − dz² is +0.03, with z along the axis of Vzz. These counts move charge from anions to cations, so they compare only between sites with like neighbours, and to about 0.03 electron. A positive imbalance makes Vzz more positive, but uneven p orbitals, which aren't counted, often outweigh it.", "The gradient at Ir is less sure than the known error says.", "The remaining notes are on the crystal's structure and ground state.", "Another structure of this formula, a measured one (COD 9008470) in space group Fm-3m, lies 90 meV per atom below the crystal."]}, "run_times": {"this_property": ["r²SCAN single point with electric field gradients (2 atoms, 42,025 k-points): 28 s on 4 vCPUs (Intel Xeon).", "r²SCAN single point with electric field gradients on a coarser k-mesh as a check (2 atoms, 17,100 k-points): 7 s on 4 vCPUs (Intel Xeon).", "r²SCAN single point (2 atoms, 8,640 k-points): 9 s on 4 vCPUs (AMD EPYC).", "Together these used 2.9 vCPU-minutes."]}}